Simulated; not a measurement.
{"formula": "LaAsP", "space_group": "P2_1/c", "property": "refractive index and optical absorption", "method": {"name": "r²SCAN by independent particles, moved to HSE06's gap, without excitons, local fields, phonons or spin–orbit coupling", "program": "dft", "known_error": "In our tests on 54 crystals with direct gaps over 1.2 eV, it missed the refractive index measured below the gap by 3% on average, while Abbe numbers were about a quarter too high, and absorption near the edge was often only half the measured."}, "notes": ["Local fields, which are strong in a molecule or a molecular ion, would lower the index most along its bonds, and can halve the birefringence. r²SCAN misplaces the f levels of La, so the transitions from or to them are unreliable.", "Coordinates of k are in the reciprocal axes of the conventional cell."], "caution": "The crystal's structure or ground state is in some doubt; see the notes after the results.", "structure": {"cell": {"a": 4.172, "b": 6.858, "c": 10.583, "beta": 106.2}, "sites": [["La", "4e", 0.0884, 0.1782, 0.3582], ["As", "4e", 0.2857, 0.627, 0.4496], ["P", "4e", 0.4701, 0.1575, 0.668]], "relaxed_in": "r²SCAN", "starting_structure": "a calculated one, made by putting other elements into a structure from the Materials Project or the Crystallography Open Database and relaxing it with the learned potential PET-OMat"}, "values": {"refractive_index_at_long_wavelengths": 3.83, "electronic_permittivity": 14.6, "refractive_index_at_589_nm": 4.18, "refractive_index_at_589_nm_by_polarisation": {"at 25° from c": 3.79, "at 41° from a": 4.25, "along b": 4.48}, "birefringence_at_long_wavelengths": 0.332, "birefringence_at_589_nm": 0.695, "abbe_number": null, "onset_of_direct_absorption_at_1_per_μm_eV": 1.27, "onset_above_band_gap_eV": 0.94, "onset_of_direct_absorption_at_10_per_μm_eV": 1.49, "direct_absorption_at_589_nm_per_μm": 24, "efficiency_of_an_ideal_solar_cell_0.5_μm_thick_by_direct_absorption_percent": 3.0}, "ground_state": {"method": "r²SCAN", "program": "dft", "energy_above_hull_meV_per_atom": 29, "magnetic_order": "none"}, "notes_on_the_results": {"notes": ["Every transition is moved up by 0.25 eV, which makes the least direct gap 1.24 eV, as in HSE06. The band gap in HSE06 is 0.33 eV, and without phonons nothing is absorbed between the two.", "The transition across r²SCAN's least direct gap, at a point near k = (0.02, 0, −0.31), is weak: its Kane energy 2|p|²/m is 0.35 eV, as a mean over polarisations. The first transition at that point whose mean Kane energy is 1 eV or more lies 0.21 eV higher.", "Some polarisation reaches 1 per μm at 1.24 eV, and at 1.34 eV all of them do, a spread of 0.10 eV. The first polarisation lies at 52° from c and the last at 31° from c, 83° apart.", "Up to 8 eV, the mean ε₂, smoothed by 0.1 eV, has a peak of 17 at 3.8 eV.", "Light of 589 nm lies above the direct gap, so the index there is the real part of a complex one, which we haven't tested and which can change fast with the wavelength. The mean index doesn't rise from 656 nm to 486, where it is 4.38 and 4.04, so it has no Abbe number.", "Sunlight (AM1.5G) offers 68.4 mA/cm² above the band gap of 0.33 eV, of which a film 500 nm thick on a mirror, with no reflection at its front, absorbs 37.0 by direct transitions. With only the radiative loss of a perfect absorber with that gap, a film's efficiency would be 3.0%. With so indirect a gap a real film also absorbs with a phonon's help, as silicon does, and could be far more efficient.", "The onsets share the error of HSE06's gap. In our tests on 27 semiconductors to which it gave under 1 eV, HSE06 missed the measured gap by 0.2 eV on average.", "The remaining notes are on the crystal's structure and ground state.", "In r²SCAN, a gap as narrow as this crystal's is often half the real one, or less."]}, "run_times": {"this_property": ["HSE06 single point with band energies (12 atoms, 48 k-points, bands at 8 k-points): 35 s on 16 vCPUs (AMD EPYC).", "r²SCAN single point with independent-particle optics (12 atoms, 120 k-points, 60-point k-mesh for the optics, 164 bands, k·p interpolation between the k-points): 1.8 min on 4 vCPUs (AMD EPYC).", "r²SCAN single point with independent-particle optics (12 atoms, 120 k-points, 1 k-point for the optics, 67 empty bands): 37 s on 4 vCPUs (AMD EPYC).", "Together these used 19 vCPU-minutes."]}}